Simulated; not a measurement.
{"formula": "Cs2IrI2Cl4", "space_group": "I4/mmm", "property": "electric field gradients and quadrupole couplings", "method": {"name": "r²SCAN+rVV10", "program": "dft", "known_error": "These runs use the DFT code's usual PAW data, as the ground state did."}, "notes": ["The gradients are for atoms at rest. Vzz is the tensor's principal value of largest size. A coupling is the size of eQVzz/h, for the isotope's tabulated quadrupole moment Q (Stone, IAEA, INDC(NDS)-0833, 2021).", "Spin–orbit coupling is left out, which can move the gradients at and beside Ir and I. In our tests it moved some heavy elements' by next to nothing, and Bi's in Bi₂Se₃ by over half.", "The gradients are those of the magnetic state, whose order, uneven filling of the orbitals or slight distortion can give a site a gradient or an asymmetry that the structure's symmetry forbids. Where it makes a site's atoms differ, the largest is given. An NQR line leaves out the hyperfine field of that order, which would split it.", "The gradient at Ir depends on how its open d shell is filled, which spin–orbit coupling, left out here, can change. In our tests on four salts of Fe with nearly degenerate d orbitals, the splittings were mostly 1.6 to 3 times too large.", "The remaining notes are on the crystal's structure and ground state.", "Without a U, r²SCAN+rVV10 can turn an insulating oxide or halide with moments into a metal.", "The magnetic orders were compared without spin–orbit coupling, which is strong on Ir, and can change which is lowest.", "r²SCAN+rVV10 can give a metal moments that are too large, or that the real one lacks, and can choose the wrong order."], "caution": "Some of these results are doubtful; see the notes after them.", "values": {"sites": {"Cs": {"Vzz_1e21_V_per_m2": 1.87, "asymmetry": 0.0, "isotope": "133Cs", "quadrupole_coupling_size_MHz": 0.155, "highest_NQR_line_MHz": 0.033}, "Ir": {"Vzz_1e21_V_per_m2": 18.0, "asymmetry": 0.0, "Vzz_axis": "along c", "isotope": "191Ir", "quadrupole_coupling_size_MHz": 356, "highest_NQR_line_MHz": 178}, "I": {"Vzz_1e21_V_per_m2": 58.8, "asymmetry": 0.0, "isotope": "127I", "quadrupole_coupling_size_MHz": 979, "highest_NQR_line_MHz": 294}, "Cl": {"Vzz_1e21_V_per_m2": 20.7, "asymmetry": 0.05, "isotope": "35Cl", "quadrupole_coupling_size_MHz": 40.8, "highest_NQR_line_MHz": 20.4}}}, "structure": {"cell": {"a": 7.862, "c": 9.224}, "sites": [["Cs", "4d", 0, 0.5, 0.25], ["Ir", "2a", 0, 0, 0], ["I", "4e", 0, 0, 0.2877], ["Cl", "8h", 0.2117, 0.2117, 0]], "relaxed_in": "r²SCAN+rVV10", "starting_structure": "a calculated one from the Alexandria database"}, "ground_state": {"method": "r²SCAN+rVV10", "program": "dft", "energy_above_hull_meV_per_atom": 21, "magnetic_order": "ferromagnetic"}, "notes_on_the_results": {"notes": ["By Löwdin's projections in the DFT code, Ir's d orbitals hold 7.58 electrons, and dxy + dx²−y² − (dxz + dyz)/2 − dz² is +0.06, with z along the axis of Vzz. These counts move charge from anions to cations, so they compare only between sites with like neighbours, and to about 0.03 electron. A positive imbalance makes Vzz more positive, but uneven p orbitals, which aren't counted, often outweigh it.", "The gradient at Ir is less sure than the known error says.", "At Cs, I and Cl, a coarser mesh of k-points may change the gradient by up to a quarter, or by 0.04 × 10²¹ V/m² where it is small.", "The remaining notes are on the crystal's structure and ground state.", "The Ir ions lie on a symmetry axis and, by a rough count from the net moment, may have their d level partly filled. Uniform strains that split it led to no clearly lower state, but no run started from a Jahn–Teller distortion that alternates from ion to ion. So r²SCAN+rVV10 could have missed a gap that needs such a distortion, or an order of the orbitals or charges."]}, "run_times": {"this_property": ["r²SCAN+rVV10 single point with electric field gradients (9 atoms, 1,536 k-points, spin-polarised): 33 s on 16 vCPUs (Intel Xeon).", "r²SCAN+rVV10 single point with electric field gradients on a coarser k-mesh as a check (9 atoms, 9×9×9 k-mesh, spin-polarised): 75 s on 4 vCPUs (Intel Xeon).", "r²SCAN+rVV10 single point (9 atoms, 8×8×8 k-mesh, spin-polarised): 38 s on 16 vCPUs (Intel Xeon).", "Together these used 24 vCPU-minutes."]}}